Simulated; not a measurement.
{"formula": "AgZnGaTe3", "space_group": "Cm", "property": "point defect", "of": {"defect": "Mg on Ga's site"}, "method": {"name": "r²SCAN+rVV10 supercell at one k-point, searched from several starting structures in PBEsol, corrected for its size, and set against HSE06's band edges", "program": "VASP 6.6.1, with our DFT code for the band edges and the permittivity, and pydefect 0.10.1 for the correction", "known_error": "Twenty-four acceptors' levels were 0.26 eV from measured ones on average, and mostly too deep; formation energies were 0.5 eV off for Schottky and Frenkel pairs, nearly all in halides, and a like calculation of neutral oxygen vacancies was 0.8 eV off."}, "notes": ["Charges from +1 to −1 were calculated, in a supercell of 48 atoms whose images lie 10.7 Å apart. There, at one mean-value k-point, away from Γ, VASP relaxed seven defect structures with PBEsol, and then, with r²SCAN+rVV10, the best at each charge that the defect held. A relaxation stops, often at its first step in the second functional, once it is predicted to gain under 4 meV more in the first or 8 meV in the second, and that gain is counted. One that runs out of steps may have up to 50 meV left. The size correction (after Kumagai and Oba) uses a static permittivity of 10.5 to 11.2 by axis, from our DFT code's perturbation theory with r²SCAN. That functional gives this crystal a direct gap of only 0.53 eV, so the permittivity is a rough one, from a coarse k-mesh that avoids the points of high symmetry.", "Only the nearest neighbours are listed, so longer bonds may be left out.", "The remaining notes are on the crystal's structure and ground state.", "r²SCAN+rVV10 puts Cu's and Ag's filled d levels too high, so such a compound's gap is typically 0.6 to 1.1 eV too narrow, and can close.", "With spin–orbit coupling a gap in r²SCAN+rVV10 is usually too narrow, so it needn't be nearer the real one than the gap without."], "caution": "Some of these results are doubtful; see the notes after them.", "structure": {"cell": {"a": 14.475, "b": 4.325, "c": 6.264, "beta": 115.54}, "sites": [["Ag", "2a", 0, 0, 0], ["Zn", "2a", 0.3327, 0, 0.3272], ["Ga", "2a", 0.6645, 0, 0.6748], ["Te", "2a", 0.1719, 0, 0.4286], ["Te", "2a", 0.4971, 0, 0.7254], ["Te", "2a", 0.8269, 0, 0.0819]], "relaxed_in": "r²SCAN+rVV10", "starting_structure": "a calculated one, made by putting other elements into a structure from the Materials Project or the Crystallography Open Database and relaxing it with the learned potential PET-OMat"}, "values": {"host_band_gap_eV": 0.98, "stable_charges": [0, -1], "further_charges_may_be_stable": true, "transition_levels": [{"charges": "0/-1", "above_valence_band_eV": null, "below_conduction_band_eV": null}], "formation_energy_with_fermi_level_at_valence_band_top_eV": {"0": null, "-1": 0.55}, "formation_energy_with_fermi_level_in_mid_gap_eV": 0.06, "growth_for_these_energies": {"favours_the_defect": "most", "chemical_potentials_from_elements_at_0_K_eV": {"Mg": -1.97, "Ga": -0.95}, "in_equilibrium_with": ["the phases into which the crystal would decompose, in its place", "solid AgGaTe₂ from the Materials Project", "solid Ag₂Te from the Materials Project", "solid MgTe from the Materials Project", "solid MgTe₂ from the Materials Project"]}}, "ground_state": {"method": "r²SCAN+rVV10", "program": "our DFT code", "energy_above_hull_meV_per_atom": 17, "magnetic_order": "none"}, "notes_on_the_results": {"notes": ["Aligned by the mean electrostatic potential, HSE06's valence-band top lies 0.27 eV below r²SCAN+rVV10's, and its conduction-band bottom 0.22 eV above r²SCAN+rVV10's, whose gap is 0.49 eV with the supercell's settings. These values leave out spin–orbit coupling, which narrows the ground state's gap by 0.11 eV. Unless it is said below, a deep level stays put while those edges move, so its depth changes by that edge's shift.", "The level (0/−1) isn't settled: at a charge of 0, the search for a trapped hole found only one that has at most a quarter of its orbital on any one atom, and whose depth this method can't give. It isn't known whether the defect can turn positive.", "At a charge of −1, it has 4 Te at 2.67 to 2.79 Å, where Ga had 4 Te at 2.58 to 2.69 Å.", "These energies put the crystal 17 meV per atom above its competing phases of other formulas, which is within the functional's error, so it is taken as level with them, which narrows the chemical potentials' range or fixes them.", "These further numbers aren't settled. By r²SCAN+rVV10's own states, at +1, 0 and −1, (0/−1) lies 0.25 eV inside the valence band. A carrier in a wide orbital is counted from its band edge there, and moves with it from r²SCAN to HSE06. The energy of a hole in a wide orbital depends on the cell. At its one k-point, the perfect crystal's highest filled level lies 0.44 eV below the valence-band top. At a charge of 0 the search for a trapped hole found one that is bound by 0.02 eV, but only 20% of it lies on its leading atom. The distortion that traps the hole costs 0.07 eV, so that its light would peak at 0.89 eV.", "These numbers aren't settled, and are only for information. With the Fermi level at the valence-band top, the formation energy came out at 0.51 eV or less at a charge of 0. A bound isn't a run's energy, but that of the next charge with a weakly bound carrier added.", "With the Fermi level at the valence-band top, the formation energy is 1.35 eV at a charge of +1. By these runs that charge is never stable, and in a larger cell the defect may not keep it.", "With the Fermi level less than 0.43 eV below the conduction-band bottom its energy is below zero, so it would form until it had pushed the Fermi level back."]}, "run_times": {"this_property": ["Our DFT code, r²SCAN single point, 2 runs (6 atoms): 7 s (48 k-points) and 25 s (192 k-points) on 4 vCPUs (Intel Xeon).", "Our DFT code, r²SCAN single point with band energies, 3 runs (6 atoms, 135 k-points): from 12 s (bands at 4 k-points) to 43 s (bands at 204 k-points) on 4 vCPUs (Intel Xeon 6975P-C), summing to 71 s.", "Our DFT code, HSE06 single point with band energies (6 atoms, 100 k-points, bands at 3 k-points): 87 s on 16 vCPUs (AMD EPYC).", "Our DFT code, HSE06 single point (6 atoms, 100 k-points): 37 s on 16 vCPUs (AMD EPYC 9R45).", "Our DFT code, r²SCAN DFPT permittivity and Born charges with their ground state (6 atoms, 48 k-points): 2.8 min on 4 vCPUs (AMD EPYC 9R45).", "Our DFT code, r²SCAN DFPT Γ-point phonons with their ground state (6 atoms, 48 k-points): 9.1 min on 4 vCPUs (AMD EPYC 9R45).", "pydefect, finite-size charge corrections, 12 runs: 2 s each on 4 vCPUs (AMD EPYC), summing to 24 s.", "Its runs, timed or not, include those on the perfect crystal, and any on an element, but not those behind its hull of competing phases."]}}